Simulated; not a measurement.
{"formula": "Ba3ScAs3", "space_group": "P2_1/c", "property": "orbital make-up of the electronic states", "method": {"name": "r²SCAN+rVV10, with Löwdin's projections of the states", "program": "our DFT code", "known_error": "In our tests on 61 crystals, our DFT code and VASP agreed within 0.05 eV on a centre and 1 point on a share nine times in ten, but another choice of orbitals often changes a share by 10 to 60% of itself, and typically moves a centre by 0.1 eV, or by 0.3 for an early metal's d and 0.7 for a metal's p."}, "notes": ["Our DFT code projects the states on free atoms' orbitals, made orthogonal by Löwdin's method, and our own script averages over energy, so counts and shares are approximate.", "A shell's centre is the mean energy of the middle 80% of its filled states, over all its element's atoms, and its marks are the means around their 10% and 90% points. Its count includes its share of the bonds, so a formally empty shell has one too.", "Energies are from the valence-band top, and states are counted down to −17 eV. A shell may have gaps between its marks, so its centre is a mean and needn't be a level. Weight in a distant band can pull a mark far out, and the centre too.", "The shares of the highest filled and the lowest empty state are means over any states that are degenerate with them. Those within 0.3 eV can differ, since a flatter band nearby can outweigh that state.", "The rest of the states lies in shells that aren't named, such as most elements' outer s, or in no orbital, as between the atoms. Most metals' empty p shells aren't projected on, so their neighbours' counts and shares take in part of that weight.", "The empty d shell of Ba is projected on for the shares, and not for the counts.", "The d shells of Ba and Sc are wide enough to take in part of the neighbours' states, so their weight in the filled states can be too high.", "These states are calculated without spin–orbit coupling, which would split Ba 5p.", "The remaining notes are on the crystal's structure and ground state.", "The gap in r²SCAN+rVV10 is typically 20 to 30% too narrow, by our tests."], "values": {"filled_shells": {"Ba 5p": {"electrons_per_atom": 6.0, "centre_eV": -12.93, "lower_mark_eV": -13.2, "upper_mark_eV": -12.5}, "Sc 3d": {"electrons_per_atom": 1.8, "centre_eV": null, "lower_mark_eV": null, "upper_mark_eV": -0.4}, "As 4s": {"electrons_per_atom": 1.7, "centre_eV": -8.9, "lower_mark_eV": -9.8, "upper_mark_eV": -8.7}, "As 4p": {"electrons_per_atom": 4.7, "centre_eV": -0.88, "lower_mark_eV": -1.9, "upper_mark_eV": -0.3}}, "shares_within_0.3_eV_of_the_valence_band_top_percent": {"As 4p": 75, "Ba 5d": 17, "Sc 3d": 4, "the rest": 4}, "shares_within_0.3_eV_of_the_conduction_band_bottom_percent": {"Ba 5d": 58, "Sc 3d": 34, "As 4p": 4, "the rest": 5}, "shares_of_the_highest_filled_state_percent": {"As 4p": 82, "Ba 5d": 12, "Sc 3d": 1, "the rest": 5}, "shares_of_the_lowest_empty_state_percent": {"Ba 5d": 63, "Sc 3d": 31, "As 4p": 2, "the rest": 4}}, "structure": {"cell": {"a": 9.289, "b": 8.107, "c": 13.012, "beta": 97}, "sites": [["Ba", "4e", 0.085, 0.1635, 0.1283], ["Ba", "4e", 0.312, 0.7312, 0.7869], ["Ba", "4e", 0.399, 0.2321, 0.9206], ["Sc", "4e", 0.1688, 0.5851, 0.0478], ["As", "4e", 0.08, 0.0628, 0.3701], ["As", "4e", 0.2566, 0.6159, 0.5127], ["As", "4e", 0.3755, 0.0763, 0.6591]], "relaxed_in": "r²SCAN+rVV10", "starting_structure": "a calculated one from the Alexandria database"}, "ground_state": {"method": "r²SCAN+rVV10", "program": "our DFT code", "energy_above_hull_meV_per_atom": 0, "magnetic_order": "none"}, "notes_on_the_results": {"notes": ["Part of Sc 3d lies far down, among the s bands, which pull its lower mark down to −5.9 eV, and can pull its centre too, which comes out at −1.08 eV, so neither is given as a value.", "The highest energy at which Ba 5p holds most of the states is −12.60 eV, and the next band begins 3.00 eV above that."]}, "run_times": {"this_property": ["Our DFT code, r²SCAN+rVV10 single point with density of states, 2 runs (28 atoms, 3×3×3 k-mesh, 210-point k-mesh for the density of states): 2.6 min each on 16 vCPUs (AMD EPYC).", "Of these, the runs added for the analysis of the shells (methods run: r²SCAN+rVV10) used 41 vCPU-minutes.", "Of these, the runs added for the analysis of the band edges (methods run: r²SCAN+rVV10) used 41 vCPU-minutes.", "A calculation may also rest on runs that weren't added for it."]}}